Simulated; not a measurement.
{"formula": "VRhPt2", "space_group": "Ama2", "property": "orbital make-up of the electronic states", "method": {"name": "r²SCAN, with Löwdin's projections of the states", "program": "our DFT code", "known_error": "In our tests on 61 crystals, our DFT code and VASP agreed within 0.05 eV on a centre and 1 point on a share nine times in ten, but another choice of orbitals often changes a share by 10 to 60% of itself, and typically moves a centre by 0.1 eV, or by 0.3 for an early metal's d and 0.7 for a metal's p."}, "notes": ["Our DFT code projects the states on free atoms' orbitals, made orthogonal by Löwdin's method, and our own script averages over energy, so counts and shares are approximate.", "A shell's centre is the mean energy of the middle 80% of its filled states, over all its element's atoms, and its marks are the means around their 10% and 90% points. Its count includes its share of the bonds, so a formally empty shell has one too.", "Energies are from the Fermi level, and states are counted down to −12 eV, or −17 for V 3d. A shell may have gaps between its marks, so its centre is a mean and needn't be a level. Weight in a distant band can pull a mark far out, and the centre too.", "Densities of states are of both spins, and are converged to about 5%, except beside narrow peaks and in dips. Those at the Fermi level are averaged over about 0.1 eV, so beside a steep edge they take in its tail.", "The rest of the states lies in shells that aren't named, such as most elements' outer s, or in no orbital, as between the atoms. Most metals' empty p shells aren't projected on, so their neighbours' counts and shares take in part of that weight.", "These states are calculated without spin–orbit coupling, which would split Pt 5d.", "The remaining notes are on the crystal's structure and ground state.", "r²SCAN can give a metal moments that are too large, or that the real one lacks, and can choose the wrong order."], "structure": {"cell": {"a": 4.396, "b": 9.459, "c": 5.497}, "sites": [["V", "4b", 0.25, 0.1636, 0], ["Rh", "4b", 0.25, 0.418, 0.2559], ["Pt", "4b", 0.25, 0.1679, 0.5073], ["Pt", "4b", 0.25, 0.414, 0.749]], "relaxed_in": "r²SCAN", "starting_structure": "a calculated one from the Open Quantum Materials Database"}, "values": {"filled_shells": {"V 3d": {"electrons_per_atom": 3.8, "centre_eV": -2.48, "lower_mark_eV": -5.7, "upper_mark_eV": -0.5}, "Rh 4d": {"electrons_per_atom": 8.2, "centre_eV": -3.09, "lower_mark_eV": -5.7, "upper_mark_eV": -0.9}, "Pt 5d": {"electrons_per_atom": 8.9, "centre_eV": -4.12, "lower_mark_eV": -6.4, "upper_mark_eV": -1.4}}, "states_at_the_fermi_level_per_eV_per_atom": 0.76, "mean_states_per_eV_per_atom_in_ranges_from_the_fermi_level": {"−1.5 to 0 eV": 0.84, "−0.3 to 0 eV": 0.83, "0 to 0.3 eV": 0.82, "0 to 1.5 eV": 1.25}, "shares_at_the_fermi_level_percent": {"Pt 5d": 34, "V 3d": 34, "Rh 4d": 28, "the rest": 5}, "states_at_the_fermi_level_per_eV_per_atom_of_its_element": {"V 3d": 1.02, "Rh 4d": 0.84, "Pt 5d": 0.52}}, "ground_state": {"method": "r²SCAN", "program": "our DFT code", "energy_above_hull_meV_per_atom": 14, "magnetic_order": "ferrimagnetic"}, "notes_on_the_results": {"notes": ["Within 1.5 eV of the Fermi level the density of states, per eV and atom and averaged over about 0.1 eV, is highest (1.82) at +1.00 eV. It stays above half of that from +0.23 to +1.43 eV. Within 1.5 eV of the Fermi level it is lowest (0.70) at −0.45 eV."]}, "run_times": {"this_property": ["Our DFT code, r²SCAN single point with density of states (8 atoms, 8×8×8 k-mesh, 2,940-point k-mesh for the density of states, spin-polarised): 94 s on 16 vCPUs (AMD EPYC)."]}}